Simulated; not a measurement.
{"formula": "CuGaTeSe", "space_group": "Cc", "property": "surface energy and band edges", "of": {"face": "(1 1 -1)", "terminations": ["Cu, with Se at 0.50 Å beneath it as cut", "Te, with Ga at 0.70 Å beneath it as cut"]}, "method": {"name": "r²SCAN+rVV10 on a slab, with HSE06 for the band edges that are marked so", "program": "dft", "known_error": "In our tests on ten faces, ionisation energies were on average 0.4 eV off in HSE06 and 0.8 in r²SCAN, and up to 1.1 and 1.7 too low (MgO), and seven faces' affinities 0.3 and 0.4 eV off on average, and up to 0.9 and 1.2; the surface energy is untested."}, "notes": ["The cut breaks 8.0 Cu–Te (2.55 Å) and 2.7 Ga–Se (2.45 Å) bonds per nm², for the two new faces together.", "The slab's two sides differ, so its energy and stress are their means, and any pair of numbers is in the order of the terminations.", "The slab is bare and stoichiometric. A learned potential (PET-OMat) chose its cut and starting positions, from which r²SCAN+rVV10 relaxed it, with its middle held. A reconstruction may have been missed.", "The values leave out spin–orbit coupling.", "The remaining notes are on the crystal's structure and ground state.", "r²SCAN+rVV10 puts Cu's and Ag's filled d levels too high, so such a compound's gap is typically 0.6 to 1.1 eV too narrow, and can close."], "caution": "Some of these results are doubtful; see the notes after them.", "values": {"mean_surface_energy_J_per_m2": 0.57, "ionisation_energy_eV": [5.01, 4.82], "electron_affinity_eV": [4.34, 4.15], "ionisation_energy_hse06_eV": [5.45, 5.23], "electron_affinity_hse06_eV": [4.09, 3.87], "mean_tensile_surface_stress_averaged_over_directions_N_per_m": 0.2, "outer_atoms_move_out_from_slab_middle_A": [{"Cu": -0.93}, {"Te": -0.02}]}, "structure": {"cell": {"a": 8.189, "b": 8.187, "c": 7.026, "beta": 125.01}, "sites": [["Cu", "4a", 0, 0.138, 0], ["Ga", "4a", 0.0242, 0.3854, 0.4995], ["Te", "4a", 0.1337, 0.1195, 0.7503], ["Se", "4a", 0.1417, 0.3725, 0.2492]], "relaxed_in": "r²SCAN+rVV10", "starting_structure": "a calculated one from the Open Quantum Materials Database", "slab": {"atoms": 32, "thickness_A": 20.6, "surface_cell": {"a": 5.79, "b": 7.06, "gamma": 113.8}}}, "ground_state": {"method": "r²SCAN+rVV10", "program": "dft", "energy_above_hull_meV_per_atom": 14, "magnetic_order": "none"}, "notes_on_the_results": {"notes": ["Relaxing moves Cu atoms by up to 1.1 Å, so the values are of a face that has rearranged, and may no longer end as it was cut.", "Another cut of this face gives 0.59 J/m², as the mean of its two sides."]}, "run_times": {"this_property": ["The learned potential PET-OMat, first guess at the structure, which DFT may not use (8 atoms): 10 s on 4 vCPUs (AMD EPYC).", "The learned potential PET-OMat, screening and relaxations of candidate slabs, 3 runs (at most 128 atoms): from 51 s (1 face) to 5.8 min (14 faces) on 16 vCPUs (AMD EPYC), summing to 7.6 min.", "r²SCAN+rVV10 relaxation in a fixed cell, 12 runs (16 k-points, cell with vacuum): from 43 s (24 atoms, 5 steps) to 84 s (40 atoms, 7 steps) on 16 vCPUs (AMD EPYC), summing to 11 min.", "r²SCAN+rVV10 single point, 20 runs (cell with vacuum): from 17 s (24 atoms, 9 k-points) to 55 s (32 atoms, 20 k-points) on 16 vCPUs (AMD EPYC), summing to 12 min.", "r²SCAN+rVV10 single point, 5 runs: from 30 s (8 atoms, 140 k-points) to 60 s (24 atoms, 9 k-points, cell with vacuum) on 4 vCPUs (AMD EPYC), summing to 3.6 min.", "r²SCAN+rVV10 single point with band energies, 6 runs (cell with vacuum): from 61 s (32 atoms, 20 k-points, bands at 29 k-points) to 1.7 min (40 atoms, 16 k-points, bands at 20 k-points) on 16 vCPUs (AMD EPYC), summing to 8.0 min.", "r²SCAN+rVV10 single point with band energies, 2 runs (8 atoms, bands at 1 k-point): 14 s (75 k-points) and 18 s (100 k-points) on 4 vCPUs (AMD EPYC).", "HSE06 single point with band energies (8 atoms, 75 k-points, bands at 2 k-points): 36 s on 16 vCPUs (AMD EPYC).", "HSE06 single point, 6 runs (24 atoms, 9 k-points, cell with vacuum): 8.0 to 16 min each on 16 vCPUs (AMD EPYC), summing to 66 min.", "Together these used 28 vCPU-hours.", "These runs were for 6 cuts of its faces together."]}}